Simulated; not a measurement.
{"formula": "Sr2BiInO6", "space_group": "Pn-3", "property": "effective masses", "method": {"name": "r²SCAN without spin–orbit coupling or phonons, as the bare bands' conductivity masses, averaged over each edge's carriers at 300 K", "program": "The DFT code and BoltzTraP2 26.3.1", "known_error": "In our tests against HSE06 with spin–orbit coupling, r²SCAN's mean masses were 8% off for the electrons of 12 semiconductors and 13% off for the holes of nine, which were mostly too light."}, "notes": ["The distance to the next band is the least at one k-point, among the states within 0.1 eV of the edge.", "The remaining notes are on the crystal's structure and ground state.", "The gap of an oxide of Zn, Cd, In or tetravalent Sn in r²SCAN is often half the real one."], "structure": {"origin_choice": 2, "cell": {"a": 8.305}, "sites": [["Sr", "2a", 0.25, 0.25, 0.25], ["Sr", "6d", 0.25, 0.75, 0.75], ["Bi", "4b", 0, 0, 0], ["In", "4c", 0.5, 0.5, 0.5], ["O", "24h", 0.0324, 0.5385, 0.7467]], "relaxed_in": "r²SCAN", "starting_structure": "a calculated one from the Materials Project"}, "values": {"electron_mass_mₑ": 0.37, "electron_density_of_states_mass_mₑ": 0.37, "effective_density_of_conduction_states_at_300_K_per_cm3": 5.5e+18, "conduction_bottom_at": "Γ", "distance_to_the_next_conduction_band_eV": 2.28, "hole_mass_mₑ": 1.8, "hole_density_of_states_mass_mₑ": 3.3, "effective_density_of_valence_states_at_300_K_per_cm3": 1.5e+20, "valence_top_at": "Γ", "distance_to_the_next_valence_band_eV": 0.0}, "ground_state": {"method": "r²SCAN", "program": "dft", "energy_above_hull_meV_per_atom": 30, "magnetic_order": "none"}, "notes_on_the_results": {"notes": ["Three bands meet at the valence top, to within 5 meV.", "The remaining notes are on the crystal's structure and ground state.", "The crystal lies 30 meV per atom above another structure of this formula, one from Alexandria in space group P2_1/c."]}, "run_times": {"this_property": ["r²SCAN single point with band energies, 5 runs (40 atoms, 3×3×3 k-mesh): from 7 s (bands at 11 k-points) to 2.0 min (bands at 320 k-points) on 16 vCPUs, summing to 4.5 min.", "BoltzTraP2, band interpolation and Boltzmann transport (40 atoms, 12 bands, 198 irreducible k-points): 4 s on 4 vCPUs (AMD EPYC).", "Together these used 73 vCPU-minutes."]}}